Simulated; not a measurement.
{"formula": "Cu2ScGaO4", "space_group": "P-3m1", "property": "point defect", "of": {"defect": "Sc on Ga's site"}, "method": {"name": "r²SCAN supercell at one k-point, searched from several starting structures in PBEsol, corrected for its size, and set against HSE06's band edges", "program": "VASP 6.6.1, with our DFT code for the band edges and the permittivity, and pydefect 0.10.1 for the correction"}, "notes": ["Charges from +2 to −2 were calculated, in a supercell of 96 atoms whose images lie 10.7 Å apart. There, at one mean-value k-point, away from Γ, VASP relaxed 15 defect structures with PBEsol, and then, with r²SCAN, the best at each charge that the defect held. A relaxation stops, often at its first step in the second functional, once it is predicted to gain under 4 meV more in the first or 8 meV in the second, and that gain is counted. One that runs out of steps may have up to 50 meV left. The size correction (after Kumagai and Oba) uses a static permittivity of 7.4 to 13.1 by axis.", "Where Sc has a partly filled d or f shell, its levels are less sure, since r²SCAN misplaces such a shell.", "O₂ is taken as no richer than at 1000 K and 1 bar, and all else is at 0 K.", "An electron that might trap itself beside it wasn't sought. Only the nearest neighbours are listed, so longer bonds may be left out. HSE06 often makes so wide a gap too narrow, by a few tenths of an eV or, in the widest, by over 2 eV, so levels may lie further from one edge or both than is given, and one just inside the true gap may be missed. The edges' error also passes into the formation energies of charged states, and of those with a shallow or localised carrier.", "The remaining notes are on the crystal's structure and ground state.", "r²SCAN binds monovalent Cu in oxides too weakly against divalent Cu and the metal, by about 0.1 eV for each Cu atom in our test against measurement. So it makes Cu₂O unstable against CuO and Cu, though the real one is stable.", "r²SCAN puts Cu's and Ag's filled d levels too high, so such a compound's gap is typically 0.8 to 1.5 eV too narrow, and can close."], "caution": "Some of these results are doubtful; see the notes after them.", "structure": {"cell": {"a": 3.092, "c": 11.411}, "sites": [["Cu", "2d", "1/3", "2/3", 0.2538], ["Sc", "1a", 0, 0, 0], ["Ga", "1b", 0, 0, 0.5], ["O", "2d", "1/3", "2/3", 0.0937], ["O", "2d", "1/3", "2/3", 0.4154]], "relaxed_in": "r²SCAN", "starting_structure": "a calculated one from the Open Quantum Materials Database"}, "values": {"host_band_gap_eV": 2.52, "stable_charges": [0], "transition_levels": [], "formation_energy_with_fermi_level_at_valence_band_top_eV": {"0": 0.01}, "formation_energy_with_fermi_level_in_mid_gap_eV": 0.01, "growth_for_these_energies": {"favours_the_defect": "most", "chemical_potentials_from_elements_at_0_K_eV": {"Sc": -7.33, "Ga": -2.95}, "in_equilibrium_with": ["the phases into which the crystal would decompose, in its place", "elemental Cu", "solid CuO from the Materials Project", "solid Sc₂O₃ from the Materials Project", "solid CuGaO₂ from the Materials Project"]}}, "ground_state": {"method": "r²SCAN", "program": "our DFT code", "energy_above_hull_meV_per_atom": 38, "magnetic_order": "none"}, "notes_on_the_results": {"notes": ["Aligned by the mean electrostatic potential, HSE06's valence-band top lies 0.76 eV below r²SCAN's, and its conduction-band bottom 0.35 eV above r²SCAN's, whose gap is 1.41 eV with the supercell's settings. Unless it is said below, a deep level stays put while those edges move, so its depth changes by that edge's shift.", "The defect is neutral at every Fermi level, with no level in the gap.", "At a charge of 0, it has 6 O at 2.13 Å, where Ga had 6 O at 2.03 Å.", "These energies put the crystal 38 meV per atom above its competing phases of other formulas, so it is taken as level with them, which narrows the chemical potentials' range or fixes them."], "on_the_method": {"known_error": "This sort of defect wasn't checked systematically, but donors' levels deeper than 0.1 eV were 0.4 eV from measured ones on average, and anion vacancies' 0.6 eV; formation energies were 0.5 eV off for Schottky and Frenkel pairs, nearly all in halides, and a like calculation of neutral oxygen vacancies was 0.8 eV off."}}, "run_times": {"this_property": ["Our DFT code, r²SCAN single point (8 atoms, 144 k-points): 5 s on 4 vCPUs (AMD EPYC).", "Our DFT code, HSE06 single point with band energies (8 atoms, 225 k-points, bands at 3 k-points): 69 s on 16 vCPUs (AMD EPYC).", "Our DFT code, r²SCAN single point with band energies (8 atoms, 225 k-points, bands at 4 k-points): 9 s on 4 vCPUs (AMD EPYC).", "Our DFT code, r²SCAN DFPT Γ-point phonons, permittivity and Born charges with their ground state (8 atoms, 225 k-points, further k-points of its own for the field's response): 17 s on 16 vCPUs (AMD EPYC).", "pydefect, finite-size charge corrections, 13 runs: 2 to 3 s each on 4 vCPUs, summing to 32 s.", "Its runs, timed or not, include those on the perfect crystal, and any on an element, but not those behind its hull of competing phases."]}}